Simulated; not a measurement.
{"formula": "BaTh(PO4)2", "space_group": "C2", "property": "electric field gradients and quadrupole couplings", "method": {"name": "r²SCAN", "program": "dft", "known_error": "In our tests on 74 crystals, 83 quadrupole couplings of various elements lay typically 10% from the measured ones, and within 25% four times in five, though small ones can be far off."}, "notes": ["The gradients are for atoms at rest. Vzz is the tensor's principal value of largest size. A coupling is the size of eQVzz/h, for the isotope's tabulated quadrupole moment Q (Stone, IAEA, INDC(NDS)-0833, 2021). A site's number counts its element's sites in the structure's order.", "Spin–orbit coupling is left out, which can move the gradients at and beside Th. In our tests it moved some heavy elements' by next to nothing, and Bi's in Bi₂Se₃ by over half.", "We haven't compared a gradient at Th with measurement, so the known error doesn't cover it.", "The remaining notes are on the crystal's structure and ground state.", "The gap in r²SCAN is typically 20 to 30% too narrow, by our tests."], "values": {"sites": {"Ba": {"Vzz_1e21_V_per_m2": -10.7, "asymmetry": 0.01, "isotope": "137Ba", "quadrupole_coupling_size_MHz": 61.3, "highest_NQR_line_MHz": 30.7}, "Th": {"Vzz_1e21_V_per_m2": -42.1, "asymmetry": 0.11, "isotope": "229Th", "quadrupole_coupling_size_MHz": 3166, "highest_NQR_line_MHz": 947}, "P": {"Vzz_1e21_V_per_m2": -2.63, "asymmetry": 0.73}, "O1": {"Vzz_1e21_V_per_m2": 7.31, "asymmetry": 0.09, "Vzz_axis": "towards a neighbouring P", "isotope": "17O", "quadrupole_coupling_size_MHz": 4.53, "highest_NQR_line_MHz": 1.36}, "O2": {"Vzz_1e21_V_per_m2": 8.4, "asymmetry": 0.18, "Vzz_axis": "towards a neighbouring P", "isotope": "17O", "quadrupole_coupling_size_MHz": 5.2, "highest_NQR_line_MHz": 1.55}, "O3": {"Vzz_1e21_V_per_m2": 7.66, "asymmetry": 0.13, "Vzz_axis": "towards a neighbouring P", "isotope": "17O", "quadrupole_coupling_size_MHz": 4.74, "highest_NQR_line_MHz": 1.42}, "O4": {"Vzz_1e21_V_per_m2": 7.71, "asymmetry": 0.5, "Vzz_axis": "towards a neighbouring P", "isotope": "17O", "quadrupole_coupling_size_MHz": 4.77, "highest_NQR_line_MHz": 1.37}}}, "structure": {"cell": {"a": 7.874, "b": 5.171, "c": 8.612, "beta": 92.91}, "sites": [["Ba", "2a", 0, 0, 0], ["Th", "2b", 0, 0.0429, 0.5], ["P", "4c", 0.1057, 0.4784, 0.2662], ["O", "4c", 0.0523, 0.3013, 0.7248], ["O", "4c", 0.0582, 0.7629, 0.2957], ["O", "4c", 0.1822, 0.4473, 0.1099], ["O", "4c", 0.2207, 0.3823, 0.4087]], "relaxed_in": "r²SCAN", "starting_structure": "a calculated one from the Open Quantum Materials Database"}, "ground_state": {"method": "r²SCAN", "program": "dft", "energy_above_hull_meV_per_atom": 23, "magnetic_order": "none"}, "notes_on_the_results": {"notes": ["By Löwdin's projections, O2's p orbital along the axis of Vzz holds 1.54 electrons, and the two across it 1.75 each on average; O3's p orbital along the axis of Vzz holds 1.56 electrons, and the two across it 1.76 each on average; O4's p orbital along the axis of Vzz holds 1.55 electrons, and the two across it 1.74 each on average. These counts move charge from anions to cations, so they compare only between sites with like neighbours, and to about 0.03 electron. In our tests such counts followed large changes of a gradient, but not always those of about 10%.", "The remaining notes are on the crystal's structure and ground state.", "The crystal lies 23 meV per atom above another structure of this formula, one from the Materials Project in space group C2/c."]}, "run_times": {"this_property": ["r²SCAN single point with electric field gradients (12 atoms, 256 k-points): 46 s on 4 vCPUs (Intel Xeon).", "r²SCAN single point (12 atoms, 256 k-points): 60 s on 4 vCPUs (Intel Xeon).", "Together these used 7.1 vCPU-minutes."]}}